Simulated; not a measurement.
{"formula": "La3Ni3Zn", "space_group": "Cmcm", "property": "surface energy and work function", "of": {"face": "(0 1 0)", "termination": "2 La, with Ni at 0.85 Å beneath it as cut"}, "method": {"name": "r²SCAN on a slab", "program": "dft", "known_error": "In our r²SCAN tests, work functions were 0.2 eV too low on average and up to 0.7 (37 faces of 16 crystals), and five elements' mean surface energies within 21% of measurement; compounds' are untested."}, "notes": ["The slab has no spin, so any moment that Ni would take up at the face is left out.", "The surface stress is rough: in our test on one face of a metal, it went from 0.8 to 1.9 N/m with the mesh and the thickness.", "The cut isn't flat, but goes round some atoms.", "The cut breaks 20.5 La–La (3.64 to 3.66 Å), 17.1 La–Ni (2.87 to 3.05 Å) and 13.7 La–Zn (3.34 Å) bonds per nm², for the two new faces together.", "The slab is bare and stoichiometric. A learned potential (PET-OMat) chose its cut and starting positions, from which r²SCAN relaxed it. A reconstruction may have been missed, and no other thickness was tried."], "structure": {"cell": {"a": 4.284, "b": 10.061, "c": 13.655}, "sites": [["La", "4c", 0, 0.0067, 0.25], ["La", "8f", 0, 0.2877, 0.1043], ["Ni", "4c", 0, 0.7034, 0.25], ["Ni", "8f", 0, 0.4286, 0.5829], ["Zn", "4a", 0, 0, 0]], "relaxed_in": "r²SCAN", "starting_structure": "a calculated one from the Materials Project", "slab": {"atoms": 42, "thickness_A": 15.1, "surface_cell": {"a": 4.28, "b": 13.66, "gamma": 90.0}}}, "values": {"surface_energy_J_per_m2": 0.91, "work_function_eV": 2.16, "tensile_surface_stress_averaged_over_directions_N_per_m": 2.2, "outer_atoms_move_out_from_slab_middle_A": {"La": -0.39}}, "ground_state": {"method": "r²SCAN", "program": "dft", "energy_above_hull_meV_per_atom": 0, "magnetic_order": "none"}, "run_times": {"this_property": ["The learned potential PET-OMat, first guess at the structure, which DFT may not use (14 atoms): 8 s on 4 vCPUs (Intel Xeon).", "The learned potential PET-OMat, screening and relaxations of candidate slabs, 4 runs (at most 112 atoms): from 49 s (1 face) to 7.0 min (14 faces) on 16 vCPUs, summing to 10 min.", "r²SCAN relaxation in a fixed cell, 3 runs (cell with vacuum): from 34 s (42 atoms, 27 k-points, 6 steps) to 2.3 min (28 atoms, 36 k-points, 5 steps) on 16 vCPUs, summing to 4.6 min.", "r²SCAN relaxation in a fixed cell (14 atoms, 81 k-points, cell with vacuum, 5 steps): 89 s on 4 vCPUs (AMD EPYC 9R45).", "r²SCAN single point, 5 runs: from 44 s (28 atoms, 78 k-points, cell with vacuum) to 3.4 min (70 atoms, 24 k-points, cell with vacuum) on 16 vCPUs, summing to 8.6 min.", "r²SCAN single point, 3 runs (14 atoms): from 68 s (169 k-points, cell with vacuum) to 3.7 min (676 k-points) on 4 vCPUs, summing to 7.3 min.", "Together these used 6.8 vCPU-hours.", "These runs were for 4 cuts of its faces together."]}}